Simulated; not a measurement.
{"formula": "CoF2", "space_group": "Pa-3", "property": "lattice thermal conductivity", "of": {"temperature_K": 300}, "method": {"name": "the phonons' Boltzmann equation with three-phonon, four-phonon and isotope scattering but none by spins, and wave-like tunnelling between branches, on forces from r²SCAN+U", "program": "The DFT code, phono3py 4.13 and FourPhonon 1.3, with our own scripts for the force constants", "known_error": "In our test of r²SCAN near 300 K on 44 crystals that are bonded in three dimensions, it lay typically 13% above single crystals' measured values and 50% above polycrystals', and one in ten was off by a factor of 2. None of those was a metal or a magnet, or held hydrogen."}, "notes": ["The conductivity is a mean over directions, for the perfect lattice as it is at 0 K, whether or not that survives to this temperature.", "The force constants were fitted to the forces in 62 randomly displaced supercells, with Born charges found by perturbation theory with PBEsol+U, on the crystal as relaxed in that, with a U of 3.32 eV on Co.", "The strongest bonds set the cubic forces' share, which says little of a loosely held atom.", "The carriers' medians are weighted by the heat that each mode carries, and that of the free path needn't be the product of the other two. These medians follow whichever modes still carry the heat, so more scattering can raise them.", "Branches are counted from the lowest at each wavevector.", "The phonons' mesh has 729 wavevectors, and a listed mode's share of the heat is that of all its equivalent wavevectors together. The modes nearest Γ also stand for the longer waves that the mesh misses, so their shares, and those of the lowest frequencies, depend on the mesh.", "Tunnelling between branches is in the conductivity, and is left out of the shares of the heat and of the medians.", "The heat capacity and the diffusivity too are the vibrations' alone.", "Wavevectors q are in the reciprocal axes of the conventional cell.", "The remaining notes are on the crystal's structure and ground state.", "In our tests on five chlorides and bromides, the gap in r²SCAN with a U was up to 1.5 eV too narrow. We have tested no fluoride, whose gap may be several eV too narrow.", "r²SCAN+U can choose the wrong magnetic order, or give one to a crystal that really has none."], "caution": "The crystal's structure or ground state is in some doubt; see the notes after the results.", "structure": {"cell": {"a": 5.052}, "sites": [["Co", "4a", 0, 0, 0], ["F", "8c", 0.3342, 0.3342, 0.3342]], "relaxed_in": "r²SCAN+U (U = 2.3 eV on Co)", "starting_structure": "a calculated one from the Materials Cloud three-dimensional crystals database, as copied in the data set Massive Atomic Diversity"}, "values": {"conductivity_W_per_m_K": 5.7, "isotopically_pure_conductivity_W_per_m_K": 5.7, "conductivity_in_100_nm_grains_W_per_m_K": 4.5, "frequency_below_which_heat_is_carried_in_100_nm_grains_cm-1": {"50%": 102, "90%": 228}, "percent_of_heat_by_the_lowest_three_branches_in_100_nm_grains": 50, "lattice_thermal_diffusivity_mm2_per_s": 1.7, "isochoric_heat_capacity_MJ_per_m3_K": 3.3, "heat_carriers": {"median_free_path_nm": 13, "median_speed_km_per_s": 2.9, "median_lifetime_ps": 4.0, "percent_of_heat_capacity_that_carries_half_the_heat": 1.6}, "frequency_below_which_heat_is_carried_cm-1": {"50%": 78, "90%": 209}, "percent_of_heat_by_frequency_cm-1": {"0 to 50": 29, "50 to 100": 31, "100 to 150": 18, "150 to 200": 11, "200 to 250": 4, "250 to 300": 3, "over 300": 4}, "percent_of_heat_by_branch": {"1": 20, "2": 20, "3": 21, "4": 4, "5": 4, "6": 6, "7 to 36": 26}, "modes_that_carry_the_most_heat": [{"branch": 3, "at": "q = (1/9, 0, 0)", "equivalent_wavevectors": 6, "frequency_cm-1": 46, "speed_km_per_s": 6.2, "lifetime_ps": 25, "percent_of_heat": 8.9}, {"branch": 3, "at": "q = (1/9, 1/9, 0)", "equivalent_wavevectors": 12, "frequency_cm-1": 63, "speed_km_per_s": 5.8, "lifetime_ps": 11, "percent_of_heat": 6.0}, {"branch": 1, "at": "q = (1/9, 1/9, 0)", "equivalent_wavevectors": 12, "frequency_cm-1": 33, "speed_km_per_s": 3.0, "lifetime_ps": 35, "percent_of_heat": 5.2}, {"branch": 2, "at": "q = (1/9, 0, 0)", "equivalent_wavevectors": 6, "frequency_cm-1": 23, "speed_km_per_s": 3.2, "lifetime_ps": 34, "percent_of_heat": 3.2}, {"branch": 1, "at": "q = (1/9, 0, 0)", "equivalent_wavevectors": 6, "frequency_cm-1": 23, "speed_km_per_s": 3.0, "lifetime_ps": 34, "percent_of_heat": 2.8}, {"branch": 2, "at": "q = (1/9, 1/9, 0)", "equivalent_wavevectors": 12, "frequency_cm-1": 33, "speed_km_per_s": 3.1, "lifetime_ps": 17, "percent_of_heat": 2.7}, {"branch": 2, "at": "q = (2/9, 1/9, 1/9)", "equivalent_wavevectors": 24, "frequency_cm-1": 56, "speed_km_per_s": 3.0, "lifetime_ps": 8.7, "percent_of_heat": 1.9}, {"branch": 3, "at": "q = (1/9, 1/9, 1/9)", "equivalent_wavevectors": 8, "frequency_cm-1": 77, "speed_km_per_s": 5.7, "lifetime_ps": 5.8, "percent_of_heat": 1.8}], "heat_capacity_weighted_anharmonic_linewidth_percent_of_frequency": 3.0, "cubic_forces_at_classical_thermal_displacements_percent_of_harmonic": 20, "four_phonon_percent_of_heat_carrying_phonons_scattering": 7, "tunnelling_percent_of_conductivity": 9}, "ground_state": {"method": "r²SCAN+U", "program": "dft", "energy_above_hull_meV_per_atom": 25, "magnetic_order": "antiferromagnetic"}, "notes_on_the_results": {"notes": ["The forces are those of the antiferromagnetic state that was calculated, at 0 K. Its spins or orbitals then have less symmetry than the crystal, so the fit averages the force constants over their domains, and misses the harmonic forces by 0.2%. Heat that the spins carry is left out, and so is their scattering of phonons. That scattering would lower the lattice's part, above all where the spins are disordered. In our test at 300 K, MnF₂, MnO and MnTe, and NiO and Fe₂O₃ with a U, came out at 0.7 to 1.4 times their measured conductivities, but Cr₂O₃ at 3.4 times.", "The conductivity would be 7% higher without four-phonon scattering, and unchanged in the relaxation-time approximation.", "Our own correction for the longest sound waves, which phono3py's mesh samples poorly, gives 11% of the conductivity.", "The grains' walls are taken to scatter every phonon. The conductivity in grains includes 0.51 W/(m K) of tunnelling, which was calculated again with the walls' scattering added to the modes' widths.", "Tunnelling isn't calculated again for the mean values without four-phonon scattering and with one isotope of each element, but is held at 0.50 W/(m K).", "By the fitted force constants, the lowest optical mode at Γ is 81 cm⁻¹, with 53% of its kinetic energy on Co and 47% on F; and the lowest mode of the waves that double the cell, at X, is 82 cm⁻¹, moving the atoms mostly across the wavevector, with 64% of its kinetic energy on Co and 36% on F. A mode can be low because its atoms are heavy, so these shares needn't show which atom is held most loosely.", "A separate calculation of its harmonic spectrum, by frozen waves, found no imaginary mode at its own wavevectors.", "The remaining notes are on the crystal's structure and ground state.", "The crystal lies 25 meV per atom above another structure of this formula, a measured one (COD 2103614) in space group P4_2/mnm."]}, "run_times": {"this_property": ["Drawing of randomly displaced supercells: 1 s on 4 vCPUs (Intel Xeon).", "r²SCAN+U single point, 54 runs (spin-polarised): from 15 s (36 atoms, 12 k-points) to 51 s (60 atoms, 12 k-points) on 16 vCPUs (AMD EPYC), summing to 25 min.", "r²SCAN+U single point, 12 runs (spin-polarised): from 38 s (36 atoms, 2×2×2 k-mesh) to 53 s (36 atoms, 9 k-points) on 4 vCPUs (AMD EPYC), summing to 8.7 min.", "PBEsol+U single point, 5 runs (12 atoms, spin-polarised): from 8 s (36 k-points, light settings) to 33 s (288 k-points) on 4 vCPUs (AMD EPYC), summing to 89 s.", "PBEsol+U search for the lowest filling of the orbitals, 2 runs (12 atoms, 3×3×3 k-mesh, spin-polarised, light settings): 8 to 54 s each on 4 vCPUs (AMD EPYC).", "PBEsol+U relaxation (12 atoms, 5×5×5 k-mesh, spin-polarised, 5 steps): 12 s on 16 vCPUs (AMD EPYC).", "PBEsol+U single point with band energies, 2 runs (12 atoms, 288 k-points, spin-polarised): 11 s (bands at 25 k-points) and 15 s (bands at 167 k-points) on 16 vCPUs (AMD EPYC).", "PBEsol+U DFPT permittivity and Born charges with their ground state (12 atoms, 96 k-points, further k-points of its own for the field's response, spin-polarised): 98 s on 16 vCPUs (AMD EPYC).", "phono3py and FourPhonon, phonon Boltzmann transport with three-phonon scattering and randomly sampled four-phonon processes, after a fit of force constants to given forces (12 atoms, 729 three-phonon q-points): 2.4 min on 16 vCPUs (Intel Xeon).", "Together these used 8.7 vCPU-hours."]}}